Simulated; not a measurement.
{"formula": "Rb2EuNb2O7", "space_group": "I4/mmm", "property": "band gap", "method": {"name": "HSE06, without phonons or spin–orbit coupling", "program": "our DFT code", "known_error": "In our tests on three rock-salt chalcogenides of divalent europium, HSE06's gap was 1 to 1.5 eV narrower than the measured one, and we have no test on its other compounds."}, "notes": ["Whether the gap is direct is judged in the zone of the magnetic cell, which is twice as large as the crystal's primitive cell and folds its bands.", "With divalent europium this gap depends on the code: VASP's is usually about 0.3 eV narrower than our DFT code's.", "HSE06 with spin–orbit coupling isn't set up here for magnets.", "The remaining notes are on the crystal's structure and ground state.", "r²SCAN can make the volume of a compound of divalent Eu 5% too small.", "r²SCAN can choose the wrong magnetic order in a metal."], "caution": "The crystal's structure or ground state is in some doubt; see the notes after the results.", "structure": {"cell": {"a": 4.009, "c": 22.44}, "sites": [["Rb", "4e", 0, 0, 0.1917], ["Eu", "2a", 0, 0, 0], ["Nb", "4e", 0, 0, 0.4072], ["O", "2b", 0, 0, 0.5], ["O", "4e", 0, 0, 0.3249], ["O", "8g", 0, 0.5, 0.0829]], "relaxed_in": "r²SCAN", "starting_structure": "a calculated one from the Open Quantum Materials Database"}, "values": {"band_gap_eV": 0.08, "gap_type": "indirect", "least_direct_gap_eV": 0.3, "band_gap_with_spin_orbit_eV": null}, "ground_state": {"method": "r²SCAN", "program": "our DFT code", "energy_above_hull_meV_per_atom": 0, "band_gap_eV": 0.0, "magnetic_order": "antiferromagnetic", "kind_of_order_is_decided_in_this_method": false}, "notes_on_the_results": {"notes": ["The remaining notes are on the crystal's structure and ground state.", "The magnetic order is undecided, since the lowest states are too close to rank with confidence.", "r²SCAN puts europium's filled 4f states too high, which often closes a gap. In that functional the crystal's electrons nearly fill whole bands, so the real one may well be a semiconductor."]}, "run_times": {"this_property": ["Our DFT code, HSE06 single point with band energies, 2 runs (24 atoms, 60 k-points, bands at 5 k-points, spin-polarised): 1.9 to 2.1 min each on 16 vCPUs (Intel Xeon).", "Our DFT code, HSE06 single point with band energies (24 atoms, 60 k-points, bands at 5 k-points, spin-polarised): 68 s on 32 vCPUs (AMD EPYC).", "Our DFT code, PBEsol+U single point, 2 runs (24 atoms, 9 k-points, spin-polarised): 18 s each on 4 vCPUs (Intel Xeon).", "Our DFT code, PBEsol+U search for the lowest filling of the orbitals (24 atoms, 9 k-points, spin-polarised, light settings): 15 s on 4 vCPUs (Intel Xeon).", "Together these used 1.7 vCPU-hours."]}}